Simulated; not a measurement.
{"material": "amorphous Al₅₄Ba₂₅Si₁₆Sr₅ oxynitride with 12% N", "nominal_atomic_percent": {"Al": 22.99, "Ba": 10.64, "N": 6.89, "O": 50.54, "Si": 6.81, "Sr": 2.13}, "how_its_cells_were_made": "The learned potential PET-MAD-S 1.6 cooled 6 melts of about 100 atoms (starting temperature 3500 to 4300 K) at 77 to 94 K/ps, with its pressure corrected to DFT's, to 45% of their starting temperature, and then to 300 K in a few ps. VASP, in r²SCAN+rVV10 without spin, then relaxed each glass's atoms and volume at 0 K. Springs kept the hot anions from pairing. So fast a quench leaves more disorder than a real glass has, and the composition may really crystallise or unmix.", "cells": 6, "density": {"method": "The volume that VASP's r²SCAN+rVV10 gave after the learned potential's quench.", "known_error": "It was 4% from the measured density (root mean square) in 45 oxide glasses and dense films.", "g_per_cm3": 3.73}, "thermal_conductivity": {"method": "Calculated by the harmonic theory of Allen and Feldman, in r²SCAN+rVV10 without spin, by our plane-wave PAW DFT code. That relaxed each cell's atoms again at its volume, to 0.003 eV/Å, and found its force constants by perturbation theory, at 500 eV and Γ. They were interpolated to 4×4×4 wavevectors, with the long-ranged forces of the Born charges. A mode's diffusivity sums its couplings to the others by the heat flux, and we gave that sum's delta function a Gaussian's standard deviation of 1.2 to 1.3 meV, which is four spacings of the lower half of the modes. The modes have Bose–Einstein statistics, and the structure is frozen at every temperature. Anharmonicity, the long free paths of sound waves, any electrons' heat and a film's interfaces are left out.", "known_error": "It usually reads low, and it failed its check on films. For about 55 bulk oxide glasses at room temperature, it gave a median 0.8 of the measured value, and 0.65 to 1.1 for eight in ten. About a quarter of those were measured as diffusivities, which we multiplied by our own heat capacities. For 19 oxide and nitride films the median was 0.8 too, but that range was 0.5 to 1.6, and it predicted the changes between one laboratory's films no better than assuming none. In–Zn and In–Ga–Zn oxides read 0.45 to 0.75, and no oxide of Hf or Zr could be checked. Other temperatures are nearly unchecked, and the cold values can be much lower still, as Si₃N₄'s was at 100 K.", "numerical_tests": "In tests on three to fourteen oxide cells each, other k-points, a higher cutoff or HSE06 moved the value at 300 K by under 2%. Twice the atoms moved Al₂O₃'s by 2%, and SiO₂'s by −1 ± 8%. VASP's force constants, with our own sum, agreed within 3% in two cells.", "at_300_k_w_per_m_k": 0.696, "its_standard_error_over_the_cells": 0.01, "by_cell_at_300_k_w_per_m_k": {"1": 0.742, "2": 0.664, "3": 0.716, "4": 0.682, "5": 0.722, "6": 0.649}, "thermal_diffusivity_at_300_k_mm2_per_s": 0.366, "by_temperature_w_per_m_k": {"100 K": 0.343, "150 K": 0.48, "200 K": 0.576, "250 K": 0.646, "300 K": 0.696, "400 K": 0.761, "500 K": 0.799, "600 K": 0.822}}, "minimum_thermal_conductivity": {"method": "Cahill and Pohl's formula, for comparison, with the speeds of sound from Voigt's averages of VASP's r²SCAN+rVV10 elastic constants. For those a learned potential proposed how the ions follow a strain.", "known_error": "For about 75 oxides and nitrides, the value at 300 K was a median 1.0 times the measured one, and 0.7 to 1.6 for eight in ten. Such cells' Young's moduli average about a fifth under the measured ones, so the speeds are probably a tenth low.", "longitudinal_and_transverse_speeds_km_per_s": [5.27, 2.81], "at_300_k_w_per_m_k": 0.89, "at_high_temperature_w_per_m_k": 1.0}, "thermodynamics": {"method": "Our harmonic sums over the same r²SCAN+rVV10 modes of our DFT code, at constant volume.", "known_error": "They weren't checked against measurements. They leave out anharmonicity, expansion, the glass transition and the configurational entropy.", "heat_capacity_j_per_g_k": {"100 K": 0.211, "150 K": 0.31, "200 K": 0.391, "250 K": 0.457, "300 K": 0.51, "400 K": 0.583, "500 K": 0.629, "600 K": 0.658}, "vibrational_entropy_at_300_k_j_per_k_and_mole_of_atoms": 18.4, "zero_point_energy_mev_per_atom": 81.6}, "vibrations": {"method": "Our sums over the same harmonic r²SCAN+rVV10 modes and Allen–Feldman diffusivities of our DFT code, with the cells pooled. A participation ratio is 1 where all atoms share a mode's energy equally.", "known_error": "They weren't checked against measurements. In four cells of various glasses, VASP's wavenumbers agreed within about 5 cm⁻¹ (root mean square). So small a cell describes the lowest band poorly, and overstates a localised mode's participation ratio.", "columns": ["per cent of the modes", "their mean diffusivity in mm²/s", "per cent of the conductivity at 300 K", "their mean participation ratio at Γ", "per cent of the infrared intensity at Γ, by the Born charges of every cell"], "by_wavenumber_per_cm": {"0 to 100": [10.9, 0.459, 19.7, 0.12, 1.6], "100 to 200": [14.5, 0.435, 24.0, 0.37, 4.4], "200 to 300": [13.6, 0.432, 20.7, 0.45, 3.6], "300 to 400": [13.1, 0.392, 16.2, 0.42, 7.1], "400 to 500": [9.9, 0.3, 8.2, 0.38, 9.2], "500 to 600": [8.0, 0.233, 4.3, 0.3, 8.5], "600 to 700": [8.6, 0.214, 3.5, 0.28, 13.5], "700 to 800": [6.5, 0.134, 1.3, 0.15, 14.7], "800 to 900": [6.8, 0.148, 1.2, 0.12, 19.7], "900 to 1000": [5.3, 0.156, 0.7, 0.11, 10.7], "1000 to 1100": [2.4, 0.128, 0.2, 0.06, 5.7], "1100 to 1200": [0.3, 0.05, 0.0, 0.02, 0.9], "1200 to 1300": [0.1, 0.02, 0.0, 0.02, 0.4]}}, "dielectric_response": {"method": "Perturbation theory in r²SCAN+rVV10 by our DFT code, on a shifted 2×2×2 mesh, with the ions' part from the harmonic modes at Γ. One soft mode can dominate that part in a cell, so these are medians over every cell.", "known_error": "These weren't themselves checked against measurements. In 356 oxide cells both constants were a median 2% above those of a method in VASP, whose static constant erred by about 25% against measured oxides. That one was 1.6 to 1.8 times too high for five of nine films with much La or Zr, and only 0.4 to 0.6 of the four highest measured constants, those of Nb₂O₅, SrTa₂O₆, LaLuO₃ and a bismuth borate.", "electronic_dielectric_constant": 2.92, "static_dielectric_constant": 10.2, "mean_born_charges_e": {"Al": 2.5, "Ba": 2.63, "N": -2.15, "O": -1.9, "Si": 2.96, "Sr": 2.42}}, "run_times": ["r²SCAN+rVV10 relaxation, perturbation theory with a field and Allen–Feldman sums in our DFT code, 6 runs (99 to 101 atoms): 428 to 493 s each on 16 vCPUs (AMD EPYC)."]}